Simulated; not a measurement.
{"formula": "YZr2Cu", "space_group": "Immm", "property": "plasma frequency and Fermi velocity", "method": {"name": "r²SCAN", "program": "The DFT code and BoltzTraP2 26.3.1", "known_error": "In our tests on 28 metals, its plasma frequencies missed the measured ones by 13% in the median and were mostly too high, most of all in the magnets Fe and FeSn, at 1.7 and 2.6 times the measured."}, "notes": ["BoltzTraP2 interpolated the bands from 408 irreducible k-points. The sums over the Fermi surface are at 300 K, without spin–orbit coupling. The plasma frequency is Drude's, unscreened. All electrons are taken to have one mean free path λ, which isn't calculated. Correlations that make electrons heavier are left out."], "structure": {"cell": {"a": 3.32, "b": 4.962, "c": 10.8}, "sites": [["Y", "2a", 0, 0, 0], ["Zr", "4j", 0.5, 0, 0.2898], ["Cu", "2c", 0.5, 0.5, 0]], "relaxed_in": "r²SCAN", "starting_structure": "a calculated one from the Alexandria database"}, "values": {"plasma_frequency_eV": 4.02, "rms_fermi_velocity_1e5_m_per_s": 3.91, "resistivity_times_mean_free_path_1e-16_ohm_m2": 12.6, "lowest_plasma_frequency_eV": 3.16, "highest_plasma_frequency_eV": 4.48, "resistivity_times_mean_free_path_along_best_axis_1e-16_ohm_m2": 10.1, "resistivity_times_mean_free_path_along_worst_axis_1e-16_ohm_m2": 19.6}, "ground_state": {"method": "r²SCAN", "program": "dft", "energy_above_hull_meV_per_atom": 80, "magnetic_order": "none"}, "notes_on_the_results": {"notes": ["The plasma frequency is 4.48 eV along b, 4.30 along a and 3.16 along c, with a root mean square of 4.02. On their own k-mesh, these sums have 0.90 states per eV and atom at the Fermi level.", "The resistivity times λ is 10.1 × 10⁻¹⁶ Ω m² along b, 11.3 along a and 19.6 along c, with a harmonic mean of 12.6."]}, "run_times": {"this_property": ["r²SCAN single point with band energies, 3 runs (4 atoms, 480 k-points): from 18 s (bands at 159 k-points) to 28 s (bands at 320 k-points) on 4 vCPUs (Intel Xeon), summing to 67 s.", "BoltzTraP2, band interpolation and Boltzmann transport, 2 runs (4 atoms): 3 s (5 bands, 408 irreducible k-points) and 4 s (4 bands, 159 irreducible k-points) on 4 vCPUs (AMD EPYC).", "Together these used 4.9 vCPU-minutes."]}}